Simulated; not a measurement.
{"material": "amorphous SiO₂/largely crystalline HfO₂ with an oxide layer of 75% Pa and 25% V", "family": "dipole layers between amorphous silica and largely crystalline hafnia", "design": {"dopant": "V", "codopant": "Pa", "share": 75}, "added_cations_1e14_per_cm2": {"Pa": 5.44, "V": 1.81}, "method": "Learned potentials made this structure. NEP89 quenched the two films, and PET-MAD relaxed them, and then, with every mass set to 25 u, melted the middle of the stack at 5000 K, held it at 3200 K for 4.5 ps, cooled it to 1400 K in 9 ps and then to 100 K, and relaxed it. r²SCAN at 500 eV (PAW, Γ point, dipole correction) then relaxed it for up to 12 steps, towards 0.12 eV/Å. Atoms tagged 0 stayed where the potentials put them, and those tagged 2 moved as one body. The undoped stacks' and crystalline oxides' values were calculated beforehand in the DFT code, with the same PAW files. A threshold shift is the vacuum step of a blank, which is the same stack with a layer of HfO₂, less this stack's.", "check_against_measurements": "This method missed its check: for six elements, differences between mean shifts were 0.32 V off, where 0.25 was allowed and predicting no change gives 0.44. That supports a large change's direction, and not its size. The other quantities are unchecked. No measured shift was compared for Pa. No measured shift was compared for V.", "limits": "There is no silicon channel, gate metal or fixed charge, and the layer was put at the interface by hand. The potentials have no explicit long-range electrostatics. PET-MAD's energies favour large dipoles more than r²SCAN's do, so it probably exaggerates differences between layers. The slab's free faces can set its gap. The melt's height is fixed by an assumed volume for each oxide, which the added thickness mostly repeats.", "note": "This is one small glass. Its step scatters from glass to glass by 0.6 to 1.2 V, depending on the layer, so only the mean of many is a prediction. A state's shares are as the DFT code divides it among the atoms, and another division would give other shares.", "zero_of_the_shifts": "The blank only adds HfO₂ to HfO₂, which should shift nothing, yet its vacuum step lies 0.26 ± 0.05 V from that of the stack with no layer, for an unknown cause. So the zero of these shifts is unsure by about that much, and those from the blank were mostly more negative than the measured ones.", "threshold_shift_of_all_cells_V": {"mean": -0.267, "standard_error": 0.06, "cells": 127, "mean_from_the_stack_with_no_layer": -0.001}, "r2SCAN": {"vacuum_step_hafnia_less_silica_eV": -1.627, "slab_gap_eV": 2.489, "highest_filled_state_shares": {"O": 0.87, "Si": 0.01, "Hf": 0.02, "Pa": 0.11, "V": 0.0}, "lowest_empty_state_shares": {"O": 0.24, "Si": 0.0, "Hf": 0.02, "Pa": 0.06, "V": 0.68}, "threshold_shift_V": 0.039, "largest_force_left_eV_per_angstrom": 0.112, "dopants": {"Pa": {"effective_coordination_number": 5.04, "oxygen_bond_angstrom": 2.151, "share_of_its_oxygens_on_Si": 0.31, "share_of_its_oxygens_on_Hf": 0.35}, "V": {"effective_coordination_number": 4.04, "oxygen_bond_angstrom": 1.733, "share_of_its_oxygens_on_Si": 0.22, "share_of_its_oxygens_on_Hf": 0.44}}, "Si_O_Si_bridges": 43, "oxygens_on_one_Si": 10, "O_O_bonds": 0}, "structure_from_the_learned_potentials": {"cell_angstrom": [10.5, 10.5, 30.0], "elements": "O Si O O Si O O O O O O O Si Si O O Si Si O O Si O O O O O O Si Si O Si Si O Si Si Si O Si O O O Si Si O O O O O Si Si O O Si Si O O O O O O Si O O O O Si O O O O Si O O O O Hf O O Hf O O O O O O O Hf O O O O O O Hf O O O O Hf O O O Hf Hf O O Hf Hf O O O O O O O O Hf O Hf O Hf Hf O Hf O Hf O Hf O Hf Hf O Hf O O Hf O Hf Hf O O Hf O Hf O Pa O O O O O Pa O O O O O V O O O Pa O O Pa O O O Pa V O Pa", "tags": "1110101000100111000001001001111110110001010111110001001000010100101100101222221122111122212121221122121111222111111212221222212121112121222112111111111111111111111111111111", "positions_angstrom": [[3.286, 7.091, 12.729], [0.749, 5.095, 13.175], [0.091, 1.784, 10.523], [10.174, 3.996, 5.422], [5.028, 2.496, 11.442], [6.128, 1.006, 5.9], [4.682, 3.754, 10.488], [4.032, 7.667, 8.524], [0.287, 7.834, 7.738], [8.171, 8.088, 8.088], [3.678, 1.942, 12.135], [9.475, 1.37, 5.814], [5.433, 10.312, 6.794], [3.355, 4.305, 9.757], [9.707, 8.705, 10.11], [9.19, 0.153, 11.894], [9.619, 8.668, 8.488], [2.504, 10.096, 7.056], [2.319, 4.42, 5.801], [2.261, 8.677, 6.254], [0.765, 8.012, 6.194], [6.708, 7.053, 10.087], [1.303, 0.606, 6.683], [10.314, 9.224, 5.583], [4.677, 9.004, 10.508], [5.412, 8.695, 6.477], [7.575, 3.194, 5.724], [2.415, 6.768, 11.415], [3.104, 1.092, 13.39], [2.135, 3.346, 10.216], [6.076, 8.284, 11.002], [9.045, 1.406, 10.808], [10.22, 4.295, 10.022], [4.936, 7.294, 7.219], [7.605, 3.344, 12.755], [0.66, 3.27, 10.83], [6.409, 2.52, 8.026], [6.594, 1.3, 9.088], [6.242, 6.45, 7.666], [3.126, 5.771, 10.356], [8.523, 5.543, 8.646], [8.776, 9.093, 11.408], [10.264, 0.127, 6.467], [8.143, 1.111, 9.517], [7.258, 9.389, 10.91], [8.699, 0.939, 15.903], [6.059, 2.863, 12.63], [5.949, 7.841, 12.549], [9.132, 2.937, 6.131], [0.816, 5.0, 6.054], [6.099, 10.469, 8.277], [1.04, 6.099, 11.921], [6.217, 2.586, 6.401], [9.75, 4.507, 8.52], [8.365, 8.002, 15.569], [9.269, 3.171, 7.735], [0.504, 5.069, 7.652], [4.152, 6.164, 6.343], [0.719, 6.55, 5.49], [2.224, 8.12, 10.535], [3.755, 4.588, 6.574], [7.626, 4.945, 12.685], [2.544, 9.824, 8.648], [3.454, 4.271, 8.137], [1.533, 0.83, 13.17], [7.463, 6.754, 8.659], [1.966, 4.916, 14.2], [5.704, 1.438, 10.418], [3.888, 0.28, 6.654], [4.923, 3.544, 6.075], [3.369, 8.713, 9.559], [9.679, 10.195, 7.93], [3.016, 3.917, 16.874], [2.765, 2.389, 22.558], [0.039, 2.381, 22.752], [4.169, 7.63, 23.048], [2.797, 0.632, 24.509], [8.049, 0.632, 24.509], [0.05, 4.107, 18.911], [3.459, 6.695, 15.938], [0.033, 5.877, 22.757], [8.043, 4.131, 24.523], [3.7, 2.299, 18.868], [1.419, 5.822, 18.693], [3.896, 7.616, 20.949], [3.904, 4.13, 20.873], [9.416, 4.128, 23.048], [2.793, 4.129, 24.518], [0.358, 0.626, 24.567], [6.08, 1.715, 15.194], [2.757, 5.875, 22.561], [4.2, 10.391, 13.649], [8.007, 5.875, 22.562], [8.058, 5.87, 20.492], [8.016, 2.391, 22.562], [0.04, 9.375, 22.749], [3.799, 9.355, 18.897], [1.202, 2.486, 18.575], [1.507, 2.38, 24.14], [8.046, 7.628, 24.513], [1.39, 4.14, 20.551], [5.605, 7.635, 24.578], [5.178, 7.824, 19.224], [5.035, 0.613, 18.965], [0.766, 2.166, 15.604], [9.221, 4.083, 20.9], [4.169, 4.132, 23.047], [6.758, 2.383, 24.145], [5.286, 9.38, 22.756], [6.131, 9.704, 19.971], [8.733, 0.658, 20.798], [9.285, 5.897, 18.896], [9.29, 7.654, 20.902], [6.775, 0.553, 17.791], [4.207, 0.801, 16.976], [0.355, 7.629, 24.573], [2.342, 2.292, 20.417], [5.609, 0.632, 24.57], [9.421, 7.626, 23.045], [5.602, 4.131, 24.576], [7.998, 9.286, 20.423], [4.175, 0.633, 23.044], [2.794, 7.628, 24.515], [6.753, 5.88, 24.148], [5.29, 2.384, 22.755], [7.942, 2.496, 20.358], [5.282, 5.883, 22.762], [2.568, 9.5, 20.514], [2.764, 9.379, 22.56], [2.689, 5.843, 20.378], [10.462, 7.509, 18.92], [6.74, 4.477, 20.073], [1.506, 9.376, 24.14], [1.43, 7.824, 20.224], [8.016, 9.379, 22.56], [2.422, 2.034, 16.941], [0.352, 4.127, 24.574], [9.426, 0.628, 23.042], [6.756, 9.38, 24.142], [4.288, 5.908, 18.996], [6.067, 2.128, 19.87], [1.502, 5.875, 24.144], [6.782, 7.375, 20.344], [5.078, 3.938, 19.09], [8.792, 2.926, 18.556], [1.805, 5.548, 16.284], [7.884, 4.844, 15.7], [1.368, 0.542, 20.484], [5.688, 9.556, 15.442], [10.046, 5.691, 14.06], [8.374, 2.686, 11.496], [7.653, 9.507, 16.761], [6.041, 3.545, 17.396], [8.856, 8.044, 12.595], [8.416, 2.739, 14.039], [5.966, 6.563, 14.784], [0.699, 7.805, 17.023], [4.873, 0.635, 15.337], [0.505, 3.613, 12.431], [2.55, 8.982, 15.164], [9.008, 8.998, 18.637], [8.019, 6.541, 14.029], [1.582, 0.016, 17.171], [3.312, 1.742, 14.892], [7.793, 3.027, 16.422], [3.922, 0.651, 20.895], [6.322, 8.124, 17.63], [0.12, 4.48, 16.89], [4.482, 7.841, 14.292], [1.235, 9.261, 16.125], [10.471, 9.724, 15.037], [10.184, 1.218, 14.238]]}, "structure_after_r2SCAN": {"cell_angstrom": [10.5, 10.5, 30.0], "elements": "O Si O O Si O O O O O O O Si Si O O Si Si O O Si O O O O O O Si Si O Si Si O Si Si Si O Si O O O Si Si O O O O O Si Si O O Si Si O O O O O O Si O O O O Si O O O O Si O O O O Hf O O Hf O O O O O O O Hf O O O O O O Hf O O O O Hf O O O Hf Hf O O Hf Hf O O O O O O O O Hf O Hf O Hf Hf O Hf O Hf O Hf O Hf Hf O Hf O O Hf O Hf Hf O O Hf O Hf O Pa O O O O O Pa O O O O O V O O O Pa O O Pa O O O Pa V O Pa", "tags": "1110101000100111000001001001111110110001010111110001001000010100101100101222221122111122212121221122121111222111111212221222212121112121222112111111111111111111111111111111", "positions_angstrom": [[3.235, 7.185, 12.772], [0.933, 4.955, 13.113], [0.156, 1.744, 10.407], [10.174, 3.996, 5.422], [5.147, 2.577, 11.419], [6.128, 1.006, 5.9], [4.794, 3.782, 10.411], [4.032, 7.667, 8.524], [0.287, 7.834, 7.738], [8.171, 8.088, 8.088], [3.798, 2.065, 12.131], [9.475, 1.37, 5.814], [5.433, 10.312, 6.794], [3.425, 4.33, 9.754], [9.704, 8.656, 10.115], [9.279, 0.125, 11.84], [9.619, 8.668, 8.488], [2.504, 10.096, 7.056], [2.319, 4.42, 5.801], [2.261, 8.677, 6.254], [0.765, 8.012, 6.194], [6.709, 7.073, 10.074], [1.303, 0.606, 6.683], [10.314, 9.224, 5.583], [4.693, 9.066, 10.44], [5.412, 8.695, 6.477], [7.575, 3.194, 5.724], [2.47, 6.767, 11.415], [3.237, 1.092, 13.282], [2.204, 3.382, 10.236], [6.066, 8.316, 10.938], [9.115, 1.361, 10.722], [10.247, 4.272, 10.01], [4.936, 7.294, 7.219], [7.783, 3.31, 12.718], [0.706, 3.231, 10.769], [6.409, 2.52, 8.026], [6.594, 1.3, 9.088], [6.242, 6.45, 7.666], [3.275, 5.79, 10.406], [8.523, 5.543, 8.646], [8.805, 9.053, 11.427], [10.264, 0.127, 6.467], [8.156, 1.071, 9.48], [7.28, 9.388, 10.968], [8.853, 0.671, 15.664], [6.196, 2.994, 12.574], [5.84, 7.814, 12.448], [9.132, 2.937, 6.131], [0.816, 5.0, 6.054], [6.099, 10.469, 8.277], [1.13, 5.984, 11.865], [6.217, 2.586, 6.401], [9.75, 4.507, 8.52], [8.759, 7.885, 15.644], [9.269, 3.171, 7.735], [0.504, 5.069, 7.652], [4.152, 6.164, 6.343], [0.719, 6.55, 5.49], [2.234, 8.099, 10.518], [3.755, 4.588, 6.574], [7.971, 4.905, 12.711], [2.544, 9.824, 8.648], [3.454, 4.271, 8.137], [1.682, 0.78, 13.012], [7.463, 6.754, 8.659], [2.193, 4.68, 14.054], [5.766, 1.441, 10.451], [3.888, 0.28, 6.654], [4.923, 3.544, 6.075], [3.367, 8.719, 9.541], [9.679, 10.195, 7.93], [3.119, 3.86, 16.747], [2.93, 2.317, 22.403], [0.204, 2.309, 22.597], [4.334, 7.559, 22.893], [2.962, 0.56, 24.354], [8.214, 0.561, 24.354], [0.21, 4.033, 18.783], [3.587, 6.563, 15.631], [0.198, 5.806, 22.602], [8.208, 4.06, 24.368], [3.863, 2.237, 18.724], [1.563, 5.743, 18.558], [4.069, 7.554, 20.798], [4.068, 4.056, 20.723], [9.581, 4.056, 22.893], [2.958, 4.058, 24.363], [0.524, 0.554, 24.412], [6.168, 1.712, 15.057], [2.922, 5.803, 22.406], [4.34, 10.388, 13.496], [8.172, 5.803, 22.407], [8.229, 5.798, 20.337], [8.181, 2.319, 22.407], [0.205, 9.304, 22.594], [3.981, 9.292, 18.758], [1.356, 2.417, 18.475], [1.672, 2.308, 23.985], [8.211, 7.557, 24.358], [1.557, 4.08, 20.427], [5.77, 7.563, 24.423], [5.339, 7.756, 19.087], [5.216, 0.558, 18.802], [0.884, 1.975, 15.482], [9.393, 4.009, 20.733], [4.334, 4.06, 22.892], [6.923, 2.312, 23.99], [5.451, 9.308, 22.601], [6.359, 9.648, 19.741], [8.905, 0.589, 20.644], [9.441, 5.835, 18.734], [9.479, 7.568, 20.747], [6.968, 0.598, 17.561], [4.354, 0.739, 16.844], [0.52, 7.557, 24.418], [2.513, 2.227, 20.281], [5.774, 0.56, 24.415], [9.586, 7.555, 22.89], [5.767, 4.06, 24.421], [8.195, 9.212, 20.278], [4.34, 0.562, 22.889], [2.959, 7.556, 24.36], [6.918, 5.809, 23.993], [5.455, 2.312, 22.6], [8.106, 2.419, 20.197], [5.448, 5.811, 22.606], [2.739, 9.443, 20.368], [2.929, 9.307, 22.404], [2.841, 5.781, 20.219], [10.643, 7.428, 18.781], [6.91, 4.408, 19.928], [1.671, 9.304, 23.985], [1.607, 7.756, 20.085], [8.181, 9.307, 22.405], [2.557, 1.978, 16.823], [0.517, 4.055, 24.419], [9.591, 0.556, 22.887], [6.921, 9.308, 23.987], [4.448, 5.842, 18.855], [6.226, 2.059, 19.743], [1.667, 5.804, 23.989], [6.97, 7.313, 20.171], [5.238, 3.877, 18.97], [8.94, 2.838, 18.391], [1.923, 5.446, 16.088], [8.083, 4.648, 15.621], [1.542, 0.481, 20.385], [5.947, 9.567, 15.223], [10.375, 5.642, 14.139], [8.478, 2.641, 11.433], [7.804, 9.405, 16.647], [6.181, 3.447, 17.266], [8.9, 8.05, 12.657], [8.54, 2.593, 13.982], [6.317, 6.696, 14.758], [1.038, 7.747, 16.939], [5.006, 0.57, 15.204], [0.529, 3.516, 12.385], [3.111, 9.133, 15.442], [9.184, 8.912, 18.491], [8.315, 6.412, 14.155], [1.696, -0.02, 17.261], [3.428, 1.676, 14.808], [7.864, 2.801, 16.316], [4.107, 0.574, 20.734], [6.387, 8.082, 17.439], [0.33, 4.36, 16.76], [4.648, 7.805, 14.222], [1.601, 9.243, 16.155], [10.967, 9.643, 14.916], [10.343, 1.032, 14.093]]}, "run_times": ["melt and quench of 2 cells with the learned potential PET-MAD, 64 runs (172 atoms): 1,989 to 6,439 s each on 4 vCPUs (AMD EPYC, Intel Xeon).", "r²SCAN relaxation, 128 runs (172 atoms): 423 to 2,079 s each on 16 vCPUs (AMD EPYC, Intel Xeon).", "HSE06 single point, 4 runs (172 atoms): 623 to 1,666 s each on 16 vCPUs (AMD EPYC, Intel Xeon)."]}